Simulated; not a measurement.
{"material": "amorphous SiO₂/largely crystalline HfO₂ with an oxide layer of 50% Ge and 50% In", "family": "dipole layers between amorphous silica and largely crystalline hafnia", "design": {"dopant": "In", "codopant": "Ge", "share": 50}, "added_cations_1e14_per_cm2": {"Ge": 3.63, "In": 3.63}, "method": "Learned potentials made this structure. NEP89 quenched the two films, and PET-MAD relaxed them, and then, with every mass set to 25 u, melted the middle of the stack at 5000 K, held it at 3200 K for 4.5 ps, cooled it to 1400 K in 9 ps and then to 100 K, and relaxed it. r²SCAN at 500 eV (PAW, Γ point, dipole correction) then relaxed it for up to 12 steps, towards 0.12 eV/Å. Atoms tagged 0 stayed where the potentials put them, and those tagged 2 moved as one body. The undoped stacks' and crystalline oxides' values were calculated beforehand in the DFT code, with the same PAW files. A threshold shift is the vacuum step of a blank, which is the same stack with a layer of HfO₂, less this stack's.", "check_against_measurements": "This method missed its check: for six elements, differences between mean shifts were 0.32 V off, where 0.25 was allowed and predicting no change gives 0.44. That supports a large change's direction, and not its size. The other quantities are unchecked. No measured shift was compared for Ge. No measured shift was compared for In.", "limits": "There is no silicon channel, gate metal or fixed charge, and the layer was put at the interface by hand. The potentials have no explicit long-range electrostatics. PET-MAD's energies favour large dipoles more than r²SCAN's do, so it probably exaggerates differences between layers. The slab's free faces can set its gap. The melt's height is fixed by an assumed volume for each oxide, which the added thickness mostly repeats.", "note": "This is one small glass. Its step scatters from glass to glass by 0.6 to 1.2 V, depending on the layer, so only the mean of many is a prediction. A state's shares are as the DFT code divides it among the atoms, and another division would give other shares.", "zero_of_the_shifts": "The blank only adds HfO₂ to HfO₂, which should shift nothing, yet its vacuum step lies 0.26 ± 0.05 V from that of the stack with no layer, for an unknown cause. So the zero of these shifts is unsure by about that much, and those from the blank were mostly more negative than the measured ones. This layer's mean shift is negative from the blank and positive from the stack with no layer, so the calculation doesn't show which way it moves a threshold.", "threshold_shift_of_all_cells_V": {"mean": -0.031, "standard_error": 0.067, "cells": 126, "mean_from_the_stack_with_no_layer": 0.234}, "r2SCAN": {"vacuum_step_hafnia_less_silica_eV": -1.038, "slab_gap_eV": 3.096, "highest_filled_state_shares": {"O": 0.96, "Si": 0.0, "Hf": 0.04, "In": 0.0, "Ge": 0.0}, "lowest_empty_state_shares": {"O": 0.57, "Si": 0.03, "Hf": 0.08, "In": 0.25, "Ge": 0.07}, "threshold_shift_V": -0.555, "largest_force_left_eV_per_angstrom": 0.091, "dopants": {"Ge": {"effective_coordination_number": 3.93, "oxygen_bond_angstrom": 1.759, "share_of_its_oxygens_on_Si": 0.33, "share_of_its_oxygens_on_Hf": 0.6}, "In": {"effective_coordination_number": 5.39, "oxygen_bond_angstrom": 2.166, "share_of_its_oxygens_on_Si": 0.3, "share_of_its_oxygens_on_Hf": 0.75}}, "Si_O_Si_bridges": 42, "oxygens_on_one_Si": 12, "O_O_bonds": 0}, "structure_from_the_learned_potentials": {"cell_angstrom": [10.5, 10.5, 29.0], "elements": "O O O Si O Si O Si O O O Si Si O Si O Si O O Si O O O Si Si O O O Si Si O Si O Si O Si O Si O Si O O Si O Si O O O O Si O O O O O O O O O O Si O Si O Si O O O O O Si O O O O O Hf O Hf Hf Hf Hf O O O O Hf O O Hf O O Hf O O Hf O O Hf O O O Hf O O O O Hf O Hf Hf O O O Hf O Hf O Hf O Hf O O Hf O O O O O O O O O O Hf Hf O Hf O Hf O O Hf O O In O O O O In O Ge O O O O O O O In Ge Ge In Ge O", "tags": "0001011001011100000101101101110001101010100110110100101011000011010100011111211122112121222222122211211121212212221112121112222121121121221221121111111111111111111111", "positions_angstrom": [[5.747, 2.725, 7.706], [1.735, 3.892, 5.737], [0.318, 4.396, 7.884], [6.44, 2.896, 9.157], [6.294, 5.914, 7.566], [4.382, 3.083, 11.538], [0.556, 3.759, 10.339], [0.259, 4.372, 6.256], [9.318, 0.576, 5.475], [6.245, 5.702, 13.728], [5.131, 6.697, 5.47], [9.687, 7.511, 10.857], [0.411, 5.087, 9.38], [9.179, 1.841, 14.12], [8.843, 1.992, 6.136], [10.344, 5.91, 5.853], [7.461, 5.685, 8.668], [9.013, 8.357, 6.115], [1.593, 8.544, 7.839], [6.729, 7.877, 10.659], [6.5, 4.325, 5.515], [5.724, 8.857, 9.823], [3.613, 2.286, 14.594], [5.953, 2.95, 6.117], [1.68, 7.848, 9.311], [6.206, 7.817, 12.198], [3.918, 0.04, 8.702], [9.756, 5.982, 10.211], [0.117, 8.158, 13.744], [4.29, 8.955, 9.059], [9.634, 3.344, 5.646], [9.035, 6.769, 6.317], [1.346, 0.962, 8.508], [1.491, 3.326, 11.593], [4.209, 1.488, 11.94], [6.416, 5.857, 5.936], [0.422, 8.336, 10.209], [2.049, 9.017, 6.357], [7.208, 1.558, 9.65], [10.226, 0.905, 8.538], [6.848, 6.4, 9.987], [4.352, 7.884, 7.809], [3.193, 3.701, 6.465], [1.609, 6.208, 9.247], [5.258, 7.001, 13.24], [0.735, 9.336, 5.499], [3.063, 8.38, 9.973], [4.623, 3.893, 12.894], [9.304, 1.963, 7.704], [8.33, 1.427, 10.806], [8.743, 6.346, 7.89], [9.842, 10.011, 7.812], [6.673, 2.451, 13.967], [4.4, 3.028, 5.552], [8.301, 8.328, 10.596], [3.531, 5.275, 6.946], [5.398, 3.279, 10.319], [2.952, 3.642, 11.0], [7.236, 1.981, 5.8], [2.794, 10.474, 6.464], [9.833, 9.723, 6.212], [7.792, 6.409, 5.362], [7.884, 1.926, 13.089], [8.411, 2.799, 11.769], [3.943, 6.858, 6.572], [9.708, 0.973, 10.088], [7.516, 4.09, 8.985], [9.861, 7.481, 12.481], [2.828, 7.73, 5.759], [3.059, 2.506, 7.587], [2.815, 0.906, 7.817], [7.817, 0.557, 12.14], [2.33, 3.094, 19.972], [3.972, 5.13, 18.713], [3.102, 10.381, 14.253], [7.384, 5.175, 18.68], [0.552, 5.585, 23.208], [4.772, 2.79, 16.787], [9.024, 9.345, 17.847], [1.913, 10.32, 18.621], [2.303, 8.25, 22.103], [7.551, 5.586, 23.208], [9.343, 3.014, 19.88], [9.276, 7.006, 17.832], [7.552, 6.838, 21.624], [1.874, 7.062, 16.592], [9.301, 8.249, 22.106], [5.797, 2.73, 19.875], [7.55, 4.114, 21.82], [5.798, 2.998, 22.11], [0.55, 9.364, 21.82], [9.3, 4.438, 23.635], [7.553, 0.333, 23.214], [7.549, 1.587, 21.632], [1.673, 7.613, 13.709], [0.551, 0.332, 23.214], [5.806, 9.686, 23.635], [2.301, 4.436, 23.638], [0.702, 3.263, 18.813], [3.614, 1.01, 18.383], [7.554, 9.367, 21.817], [9.679, 4.19, 17.071], [7.621, 7.002, 19.378], [3.928, 5.163, 15.302], [5.796, 1.63, 23.586], [8.317, 0.143, 19.09], [2.299, 6.878, 23.576], [10.434, 6.227, 16.396], [5.801, 6.881, 23.578], [4.05, 5.586, 23.206], [2.802, 5.244, 16.959], [4.048, 4.112, 21.818], [9.299, 9.684, 23.638], [9.303, 1.628, 23.586], [3.789, 0.991, 16.24], [9.193, 8.061, 20.035], [5.844, 8.394, 16.401], [2.298, 1.626, 23.589], [7.704, 1.907, 19.513], [5.798, 4.44, 23.632], [4.067, 2.937, 18.836], [5.803, 7.718, 19.985], [5.285, 10.255, 16.169], [2.299, 2.995, 22.113], [0.551, 6.837, 21.623], [4.051, 6.838, 21.622], [2.304, 9.684, 23.633], [7.17, 8.427, 17.944], [9.304, 6.879, 23.58], [2.274, 3.376, 17.444], [0.718, 1.304, 18.453], [0.551, 1.586, 21.631], [2.453, 8.2, 19.827], [6.91, 4.623, 15.974], [9.299, 2.998, 22.112], [4.073, 7.013, 19.424], [4.048, 1.587, 21.631], [5.804, 8.25, 22.104], [7.56, 2.48, 17.621], [4.053, 0.333, 23.213], [4.056, 9.366, 21.819], [0.429, 9.032, 18.344], [5.228, 3.63, 14.807], [0.551, 4.112, 21.821], [1.292, 4.941, 15.419], [0.522, 7.186, 19.414], [2.43, 9.976, 16.74], [1.063, 5.449, 18.43], [1.536, 1.836, 12.338], [7.365, 7.467, 15.46], [2.544, 5.578, 13.64], [1.101, 4.28, 12.878], [7.93, 4.127, 17.386], [0.913, 1.656, 15.306], [9.217, 5.291, 14.712], [10.055, 7.753, 15.19], [4.792, 7.864, 14.608], [3.942, 6.497, 12.521], [0.104, 9.803, 13.711], [9.189, 10.34, 16.163], [2.764, 8.507, 15.256], [7.583, 5.884, 14.855], [10.166, 0.51, 14.914], [0.057, 3.471, 14.666], [3.014, 1.268, 13.219], [4.426, 7.54, 17.507]]}, "structure_after_r2SCAN": {"cell_angstrom": [10.5, 10.5, 29.0], "elements": "O O O Si O Si O Si O O O Si Si O Si O Si O O Si O O O Si Si O O O Si Si O Si O Si O Si O Si O Si O O Si O Si O O O O Si O O O O O O O O O O Si O Si O Si O O O O O Si O O O O O Hf O Hf Hf Hf Hf O O O O Hf O O Hf O O Hf O O Hf O O Hf O O O Hf O O O O Hf O Hf Hf O O O Hf O Hf O Hf O Hf O O Hf O O O O O O O O O O Hf Hf O Hf O Hf O O Hf O O In O O O O In O Ge O O O O O O O In Ge Ge In Ge O", "tags": "0001011001011100000101101101110001101010100110110100101011000011010100011111211122112121222222122211211121212212221112121112222121121121221221121111111111111111111111", "positions_angstrom": [[5.747, 2.725, 7.706], [1.735, 3.892, 5.737], [0.318, 4.396, 7.884], [6.462, 2.891, 9.139], [6.294, 5.914, 7.566], [4.379, 3.141, 11.437], [0.532, 3.744, 10.275], [0.259, 4.372, 6.256], [9.318, 0.576, 5.475], [6.396, 5.742, 13.482], [5.131, 6.697, 5.47], [9.73, 7.552, 10.792], [0.424, 5.101, 9.361], [9.275, 1.932, 13.968], [8.843, 1.992, 6.136], [10.344, 5.91, 5.853], [7.461, 5.685, 8.668], [9.013, 8.357, 6.115], [1.593, 8.544, 7.839], [6.816, 7.949, 10.56], [6.5, 4.325, 5.515], [5.781, 8.901, 9.739], [3.768, 2.333, 14.477], [5.953, 2.95, 6.117], [1.73, 7.846, 9.303], [6.387, 7.962, 12.116], [3.918, 0.04, 8.702], [9.788, 6.01, 10.186], [0.268, 8.238, 13.571], [4.317, 8.966, 9.042], [9.634, 3.344, 5.646], [9.035, 6.769, 6.317], [1.346, 0.962, 8.508], [1.542, 3.312, 11.459], [4.286, 1.558, 11.858], [6.416, 5.857, 5.936], [0.492, 8.361, 10.197], [2.049, 9.017, 6.357], [7.208, 1.525, 9.584], [10.226, 0.905, 8.538], [6.883, 6.433, 9.977], [4.352, 7.884, 7.809], [3.193, 3.701, 6.465], [1.643, 6.205, 9.242], [5.424, 7.085, 13.083], [0.735, 9.336, 5.499], [3.11, 8.375, 9.967], [4.479, 4.029, 12.777], [9.304, 1.963, 7.704], [8.338, 1.412, 10.732], [8.743, 6.346, 7.89], [9.842, 10.011, 7.812], [6.733, 2.566, 13.758], [4.4, 3.028, 5.552], [8.381, 8.385, 10.431], [3.531, 5.275, 6.946], [5.474, 3.342, 10.306], [2.971, 3.609, 10.772], [7.236, 1.981, 5.8], [2.794, 10.474, 6.464], [9.833, 9.723, 6.212], [7.792, 6.409, 5.362], [7.968, 1.991, 12.968], [8.449, 2.82, 11.614], [3.943, 6.858, 6.572], [9.729, 0.939, 10.078], [7.516, 4.09, 8.985], [9.869, 7.542, 12.413], [2.828, 7.73, 5.759], [3.059, 2.506, 7.587], [2.815, 0.906, 7.817], [7.86, 0.584, 12.09], [2.668, 3.16, 19.705], [4.261, 5.198, 18.446], [3.296, 10.407, 14.098], [7.672, 5.215, 18.387], [0.913, 5.647, 22.908], [5.059, 2.888, 16.573], [9.348, 9.37, 17.573], [2.257, 10.32, 18.413], [2.664, 8.311, 21.804], [7.912, 5.648, 22.908], [9.663, 3.06, 19.585], [9.574, 7.005, 17.594], [7.913, 6.9, 21.325], [2.115, 7.102, 16.4], [9.662, 8.311, 21.806], [6.148, 2.792, 19.599], [7.91, 4.176, 21.521], [6.159, 3.06, 21.81], [0.911, 9.426, 21.521], [9.66, 4.5, 23.336], [7.913, 0.395, 22.914], [7.91, 1.649, 21.333], [1.799, 7.64, 13.492], [0.912, 0.394, 22.915], [6.167, 9.748, 23.336], [2.662, 4.498, 23.338], [1.032, 3.251, 18.581], [3.936, 1.063, 18.168], [7.915, 9.429, 21.517], [9.919, 4.206, 16.699], [7.965, 7.032, 19.1], [4.157, 5.302, 15.114], [6.157, 1.692, 23.287], [8.645, 0.179, 18.801], [2.66, 6.94, 23.276], [10.684, 6.283, 16.122], [6.162, 6.943, 23.278], [4.411, 5.647, 22.906], [3.02, 5.26, 16.754], [4.408, 4.174, 21.518], [9.66, 9.746, 23.339], [9.664, 1.69, 23.287], [4.101, 1.012, 16.051], [9.534, 8.124, 19.738], [6.154, 8.514, 16.144], [2.659, 1.688, 23.289], [8.041, 1.942, 19.219], [6.159, 4.502, 23.332], [4.407, 2.993, 18.604], [6.158, 7.779, 19.697], [5.666, 10.391, 15.914], [2.66, 3.057, 21.813], [0.912, 6.899, 21.323], [4.412, 6.9, 21.323], [2.664, 9.745, 23.334], [7.505, 8.455, 17.655], [9.664, 6.941, 23.28], [2.559, 3.372, 17.183], [1.06, 1.302, 18.224], [0.912, 1.647, 21.331], [2.796, 8.264, 19.548], [7.142, 4.695, 15.698], [9.66, 3.059, 21.812], [4.429, 7.082, 19.138], [4.409, 1.648, 21.331], [6.165, 8.311, 21.804], [7.843, 2.511, 17.33], [4.414, 0.395, 22.914], [4.416, 9.427, 21.52], [0.761, 9.062, 18.048], [5.361, 3.732, 14.65], [0.912, 4.174, 21.521], [1.542, 4.978, 15.195], [0.864, 7.22, 19.121], [2.807, 9.974, 16.56], [1.302, 5.43, 18.162], [1.616, 1.835, 12.205], [7.595, 7.547, 15.124], [2.762, 5.569, 13.386], [1.233, 4.307, 12.718], [8.178, 4.162, 17.082], [1.097, 1.696, 15.015], [9.441, 5.418, 14.423], [10.293, 7.917, 15.072], [4.988, 7.936, 14.446], [4.104, 6.649, 12.329], [0.251, 9.877, 13.443], [9.388, 10.431, 15.926], [2.965, 8.511, 15.033], [7.789, 5.951, 14.556], [10.322, 0.582, 14.646], [0.202, 3.544, 14.544], [3.086, 1.321, 13.132], [4.754, 7.691, 17.272]]}, "run_times": ["melt and quench of 2 cells with the learned potential PET-MAD, 64 runs (166 atoms): 2,093 to 8,731 s each on 4 vCPUs (AMD EPYC, Intel Xeon).", "r²SCAN relaxation, 128 runs (166 atoms): 123 to 1,197 s each on 16 vCPUs (AMD EPYC, Intel Xeon).", "HSE06 single point, 4 runs (166 atoms): 577 to 977 s each on 16 vCPUs (AMD EPYC, Intel Xeon)."]}